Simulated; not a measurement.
{"formula": "SrCoSn2", "space_group": "Cmcm", "property": "relaxed structure and formation energy", "method": {"name": "r²SCAN", "program": "dft", "known_error": "On magnetic metals in our tests, it missed measured formation enthalpies by 0.08 eV per atom and volumes by 2% on average. Its competing phases and elements may have used any of our builds. Put on one zero, their energies agreed within 0.13 meV per atom in nine of ten, but about one magnetic run in fifty ended in another state."}, "notes": ["A learned potential took the relaxation's first steps, and DFT finished it. No distortion of lower symmetry was looked for, except any that an order of spins or orbitals brings, so the crystal may be unstable against one.", "The values with spin–orbit coupling rest on a further run, with no atom moved and the spins started along c. All the others leave it out.", "The hull is built from a list of measured and predicted phases of these elements, in the same method. Most of those were relaxed by a learned potential and then loosely by DFT, which in a few left the potential's cell as it was.", "In our tests the cohesive energies of 22 transition metals missed by 0.4 eV per atom on average, and a compound carries its elements' errors in proportion.", "The states at the Fermi level are averaged over about 0.1 eV.", "A label such as Sn1 counts that element's sites, in the structure's order.", "Our list of phases has no other structure of this formula, so none was compared.", "r²SCAN puts the magnetic metals Cr, Fe and Co too low in energy beside many of their compounds, so one that has been made can seem unstable, most of all where that element is among its competing phases. In our tests, the formation energies of CoSb, Co₂P, Zr₂Co, HfCo₂, FeGe, FeSi and Cr₃Si lay about 0.1 to 0.2 eV per atom above measured ones, but those of Pt's alloys with Cr or Fe (CrPt₃, FePt, FePt₃ and Fe₃Pt) lay about as far below. r²SCAN puts grey tin, the reference for Sn, about 0.1 eV per atom too far below white tin, the metal (against the real difference in Mehl et al., arXiv:2010.07168). So a metal's formation energy can be about 0.1 eV too high for each Sn atom, as our fit to measured intermetallics also finds, with a wide scatter. That changes its energy above the hull only where elemental Sn is a competing phase."], "caution": "Some of these results are doubtful; see the notes after them.", "structure": {"cell": {"a": 4.65, "b": 19.057, "c": 4.545}, "sites": [["Sr", "4c", 0, 0.1093, 0.25], ["Co", "4c", 0, 0.3198, 0.25], ["Sn", "4c", 0, 0.4547, 0.25], ["Sn", "4c", 0, 0.7503, 0.25]], "relaxed_in": "r²SCAN", "before_relaxation": {"source": "a calculated one from the Alexandria database", "space_group": "Cmcm", "cell": {"a": 4.687, "b": 18.272, "c": 4.62}, "sites": [["Sr", "4c", 0, 0.1083, 0.25], ["Co", "4c", 0, 0.3144, 0.25], ["Sn", "4c", 0, 0.4502, 0.25], ["Sn", "4c", 0, 0.75, 0.25]]}}, "values": {"formation_energy_eV_per_atom": -0.333, "energy_above_hull_meV_per_atom": 120, "cohesive_energy_eV_per_atom": 3.59, "band_gap_eV": 0.0, "states_at_fermi_level_per_eV_per_atom": 0.4, "unenhanced_sommerfeld_coefficient_mJ_per_K2_per_mol_of_atoms": 0.95, "density_g_per_cm3": 6.33, "volume_Å3_per_atom": 25.17, "magnetic_order": "antiferromagnetic", "kind_of_order_is_decided_in_this_method": true, "net_moment_μB_per_formula_unit": 0.0, "formation_energy_with_spin_orbit_eV_per_atom": -0.334, "band_gap_with_spin_orbit_eV": 0.0, "states_at_fermi_level_with_spin_orbit_per_eV_per_atom": 0.41, "dimensions_of_bonding": 3, "is_polar": false, "nearest_neighbours_Å": {"Co–Sn": 2.57, "Sr–Sn": 3.47}, "neighbours": {"Sr": "10 Sn at 3.47 to 3.75 Å and 4 Co at 3.52 Å", "Co": "5 Sn (1 at 2.57, 2 at 2.64 and 2 at 2.68 Å) and 4 Sr at 3.52 Å", "Sn1": "1 Co at 2.57 Å, 2 Sn at 2.85 Å and 6 Sr (4 at 3.47 and 2 at 3.75 Å)", "Sn2": "4 Co (2 at 2.64 and 2 at 2.68 Å), 4 Sn at 3.25 Å and 4 Sr (2 at 3.51 and 2 at 3.55 Å) [distorted cuboctahedron]"}, "lowest_mixture_of_other_formulas": [{"formula": "SrSn2", "space_group": "P6_3mc", "share_of_atoms": 0.75, "formation_energy_eV_per_atom": -0.604, "structure_is_by_analogy": true}, {"formula": "Co", "share_of_atoms": 0.25}], "energy_above_that_mixture_meV_per_atom": 120}, "notes_on_the_results": {"notes": ["The formation energy is relative to fcc Sr (ferromagnetic in r²SCAN, unlike the real metal; the moments lower that metal by about 8 meV per Sr atom), ferromagnetic fcc Co (lower in r²SCAN than its usual form) and grey Sn.", "The relaxed crystal is itself among the listed phases, one built by analogy with a form of SrNiSn₂.", "Only some starts reach its moments, and DFT often gives such a metal moments that the real one lacks, so this one's may not be real."]}, "run_times": {"relaxation_and_ground_state": ["r²SCAN single point, 15 runs (8 atoms): from 11 s (160 k-points, light settings) to 48 s (160 k-points, spin-polarised, light settings) on 4 vCPUs (Intel Xeon), summing to 7.0 min.", "r²SCAN single point, 15 runs: from 7 s (16 atoms, 80 k-points, spin-polarised, light settings) to 42 s (16 atoms, 240 k-points, spin-polarised) on 16 vCPUs, summing to 3.6 min.", "r²SCAN relaxation, 4 runs (6 steps): from 6 s (8 atoms, 196 k-points) to 35 s (16 atoms, 96 k-points, spin-polarised) on 16 vCPUs (AMD EPYC), summing to 72 s.", "r²SCAN single point with band energies (16 atoms, 240 k-points, bands at 319 k-points, spin-polarised): 91 s on 16 vCPUs (AMD EPYC).", "r²SCAN single point with density of states (16 atoms, 60 k-points, 480-point k-mesh for the density of states, spin-polarised): 32 s on 16 vCPUs (AMD EPYC).", "r²SCAN+SOC single point with density of states (16 atoms, 60 k-points, 480-point k-mesh for the density of states): 4.5 min on 16 vCPUs (Intel Xeon).", "Together these used 3.5 vCPU-hours."]}}